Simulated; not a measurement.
{"property": "nucleation of a metal on a surface: a small cluster, flat against heaped", "metal": "Ir", "atoms": 5, "substrate": "bare monoclinic WO₃(001)", "series": ["Ir clusters on bare monoclinic WO₃(001), by the number of atoms", "Clusters of 5 atoms on bare monoclinic WO₃(001), by the metal", "Clusters of 5 Ir atoms, by the substrate"], "slab": "The slab was cut from the bulk crystal, with 4 layers of octahedra, of which the lowest 2 are held. Half of the outer W keep their upright O. Its back is bare and relaxed. Its cell has 128 atoms. The crystal's relaxed lattice is up to 2.5% from the measured one (Acta Cryst. B 25, 1420), and the slab's W planes lie 3 to 4% further apart than in that relaxed crystal. A metal can give electrons to this oxide's low empty band. Its energies would then depend more on the cell, the k-mesh and any self-trapping, which weren't tested here.", "method": "Plane-wave PAW DFT, with a dipole correction, a 2×2 k-mesh and 0.03 eV of Gaussian smearing, from which the energies are extrapolated to none. r²SCAN+rVV10 (cutoff 570 eV) chose the structures. PBEsol (510 eV) and rev-vdW-DF2 (510 eV) relaxed those again wherever they give a value, with no wider search. All are on r²SCAN+rVV10's lattice. In the DFT code each final energy had a search for lower electronic states with collinear spins, which doesn't try every magnetic order. There is no spin–orbit, zero-point or thermal term, and no vibrations were calculated. The free atom is in each method's lowest state, which needn't be the real atom's.", "search": "The learned potentials PET-MAD-S v1.6.0 and PET-OMat-S v1.0.0 (with D3) and a third one relaxed 590 random, grown and altered starts, some of them as deep as the lone adatom, and any that split or came within 4.3 Å of its periodic image was dropped. r²SCAN+rVV10 at 450 eV on a 1×1 k-mesh shifted off Γ began to relax 31 of their low structures, and went on with 9, of which 3 had the full settings. A potential also chose some of the relaxations' steps, but every structure here ends on DFT's own forces (at most 0.06 eV/Å, or 0.08 in the other relaxed methods).", "definitions": "A cluster is heaped if an atom sits on top of others, or stands over 1.2 Å above one and clearly further from the slab, so an upright one counts. Any other is called flat, and can be tilted, puckered or even three-dimensional. Either may be a saddle. One under which a bond of the slab has parted counts apart, as reacted. Reactions, alloying and defects weren't searched for. But for their difference, the energies are of the lower of flat and heaped, and a positive binding is a gain.", "known_errors": "This method missed our own marks against measurements. In r²SCAN+rVV10, dimers' binding on metals had a median error of 47% (0.09 eV; always guessing the measured median gives 34%), too strong in 6 of 14, with the right sign in 10 of 11 changes over 0.1 eV. Lone atoms' binding, nearly all on metals, had a median error of 26% (0.53 eV; always guessing the measured median gives 15%), too strong in 21 of 26, with the right sign in 48 of 62 changes over 0.1 eV. Whether the flat cluster of six is the lower gave the observed wetting in 50 of 59 pairs, and wrongly said 'wets' in 9 and 'does not wet' in 0, while guessing that metals alone are wetted gets 50. No nitride, silica or passivated face was among these. A search of twice the effort from another seed, on 25 random pairs of this sort, ended over 0.1 eV lower for 8 of 129 structures and as much higher for 1 (by at most 1.2 eV, or 11% of that one's binding against free atoms). It found 6 forms that the first hadn't, and missed 3. With a denser mesh (and a metal one layer thicker) or a wider sheet, the binding per atom of 12 clusters of four against free atoms moved by at most 0.09 eV (2%). Heaped less flat moved by at most 0.11 eV (10% of its mean size), but for one case whose new search missed the lowest heap, by 2.0 eV.", "doubts": ["Some of these results are doubtful; see the notes after them."], "note": "Its flat form's atoms differ in height by 1.5 Å, so that form isn't a level layer.", "energies_eV": {"heaped less flat, for the whole cluster (positive if flat is lower)": {"r²SCAN+rVV10": -1.16, "PBEsol": -1.53, "rev-vdW-DF2": -1.31}, "binding per atom, against lone adatoms": {"r²SCAN+rVV10": 1.29, "PBEsol": 1.25, "rev-vdW-DF2": 1.34}, "binding of the last atom, against a lone adatom": {"r²SCAN+rVV10": 1.65, "PBEsol": 1.98, "rev-vdW-DF2": 1.83}, "energy per atom over the bulk metal": {"r²SCAN+rVV10": 2.47, "PBEsol": 2.37, "rev-vdW-DF2": 2.33}, "binding per atom, against free atoms": {"r²SCAN+rVV10": 5.11, "PBEsol": 6.0, "rev-vdW-DF2": 5.38}, "binding against two clusters, of 3 and 2 atoms": {"r²SCAN+rVV10": 3.57, "PBEsol": 3.71, "rev-vdW-DF2": 3.86}}, "agreement_on_the_sign": {"heaped less flat, for the whole cluster (positive if flat is lower)": "all 3 methods agree", "binding per atom, against lone adatoms": "all 3 methods agree"}, "structures_in_r²SCAN+rVV10": {"surface_cell_ang": [[10.42, 0.0], [-0.04, 10.42]], "flat": {"shape": "three-dimensional", "raised_atoms": 0, "distances_between_neighbours_ang": [2.34, 2.34, 2.35, 2.39, 2.43, 2.49, 3.19], "each_atom's_nearest_in_the_slab_ang": ["O 1.97", "O 2.06", "O 2.12, O 2.18", "O 1.98", "O 1.93"], "heights_over_the_clean_slab's_highest_atom_but_H_ang": [1.05, 0.95, -0.4, 0.36, 0.6], "largest_move_of_a_slab_atom_but_H_ang": 0.94, "bader_charge_e": 1.58, "atoms'_Hirshfeld_moments_muB": [0.8, 1.0, 0.4, 0.3, 0.1], "moment_of_the_cell_muB": 2.7, "work_function_eV": 5.05, "binding_within_the_cluster_lifted_off_and_frozen_eV": 17.53, "binding_of_that_frozen_cluster_to_the_slab_eV": 6.84, "distance_to_its_periodic_image_ang": 6.4, "atoms_from_its_middle_ang": ["Ir -1.62 -1.13 0.54", "Ir 0.57 -1.94 0.44", "Ir 1.02 -0.07 -0.91", "Ir -1.07 1.04 -0.15", "Ir 1.10 2.10 0.09"], "nearest_slab_atoms_ang": ["O 2.41 3.44 -0.38", "O -2.87 -2.21 -0.53", "O -2.58 2.14 -0.81", "O 2.04 -2.92 -0.62", "O 0.77 -1.39 -2.55", "O 1.14 1.19 -2.69", "W 2.16 2.83 -2.13", "W -0.49 0.18 -3.06", "O 3.35 -0.98 -2.12", "O -1.50 1.68 -3.19", "O -1.89 -0.90 -2.59", "W 2.28 -2.57 -2.37", "O 0.70 3.89 -2.63", "O 3.67 1.62 -2.21"]}, "heaped": {"shape": "three-dimensional", "raised_atoms": 1, "distances_between_neighbours_ang": [2.35, 2.4, 2.4, 2.43, 2.51, 2.52, 2.53, 2.53], "each_atom's_nearest_in_the_slab_ang": ["O 3.91", "O 2.09, O 2.10", "O 1.97", "O 1.96", "O 2.05, O 2.14"], "heights_over_the_clean_slab's_highest_atom_but_H_ang": [2.25, 0.05, 0.9, 0.84, 0.15], "largest_move_of_a_slab_atom_but_H_ang": 0.41, "bader_charge_e": 1.57, "atoms'_Hirshfeld_moments_muB": [-0.1, 0.3, 0.2, 0.4, 0.1], "moment_of_the_cell_muB": 1.0, "work_function_eV": 4.7, "binding_within_the_cluster_lifted_off_and_frozen_eV": 17.87, "binding_of_that_frozen_cluster_to_the_slab_eV": 7.67, "distance_to_its_periodic_image_ang": 8.0, "atoms_from_its_middle_ang": ["Ir -0.49 -0.01 1.41", "Ir -1.14 -1.06 -0.79", "Ir 1.37 1.04 0.06", "Ir 1.15 -1.30 0.00", "Ir -0.89 1.33 -0.69"], "nearest_slab_atoms_ang": ["O 2.32 -2.48 -1.02", "O 2.66 2.12 -0.96", "O -2.61 2.44 -0.76", "O -1.29 -1.10 -2.87", "O -2.25 -2.84 -0.75", "O -0.77 1.52 -2.81", "W -2.33 -2.70 -2.55", "W -2.40 2.55 -2.57", "W 0.30 -0.05 -3.35", "O 1.32 -1.56 -3.26", "O -3.86 -1.52 -2.57", "O 1.77 1.03 -3.23", "O -1.26 4.08 -2.57"]}}, "lone_adatom": {"binding_against_the_free_atom_eV": {"r²SCAN+rVV10": 3.82, "PBEsol": 4.75, "rev-vdW-DF2": 4.04}, "in_r²SCAN+rVV10": {"each_atom's_nearest_in_the_slab_ang": ["O 1.94, O 1.98, O 2.04"], "heights_over_the_clean_slab's_highest_atom_but_H_ang": [-0.78], "largest_move_of_a_slab_atom_but_H_ang": 0.54, "bader_charge_e": 0.69, "atoms'_Hirshfeld_moments_muB": [0.0], "moment_of_the_cell_muB": 0.2, "work_function_eV": 6.05}}, "free_atom's_unpaired_electrons": {"r²SCAN+rVV10": 3.0, "PBEsol": 3.0, "rev-vdW-DF2": 3.0, "HSE06+D3(BJ)": 3.0}, "bulk_metal_cohesive_energy_eV": {"r²SCAN+rVV10": 7.58, "PBEsol": 8.38, "rev-vdW-DF2": 7.71}, "clean_slab_in_r²SCAN+rVV10": {"band_edges_from_the_vacuum_on_a_2x2_mesh_through_Gamma_eV": [-8.25, -6.91]}, "other_runs": "Those of the lone adatom, the clean slab and the other references are in this pair's record of two atoms, and each smaller cluster's in its own.", "notes_on_the_results": {"doubts": ["The lone adatom lies 0.8 Å below the slab's highest atom but H, and so in the surface or a hollow of it.", "The program questioned the state or energy of the lone adatom in HSE06+D3(BJ) (dispersion_reference_change), the flat cluster of 4 in HSE06+D3(BJ) (dispersion_reference_change, excitonic_instability), the heaped cluster of 4 in HSE06+D3(BJ) (dispersion_reference_change) and the clean slab in HSE06+D3(BJ) (dispersion_reference_change)."]}, "run_times": ["relaxations with a learned potential, and not DFT, 5 runs (133 atoms): 3 to 28 s each on one shared H100.", "search for a cluster's structures on the learned potential PET-MAD-S v1.6.0 (133 atoms): 1,404 s on 8 vCPUs (AMD EPYC).", "search for a cluster's structures on the learned potential PET-OMat-S v1.0.0 (133 atoms): 812 s on 8 vCPUs (AMD EPYC).", "r²SCAN+rVV10 points of a first look at a cluster, in the DFT code, 13 runs (133 atoms): 314 to 968 s each on 8 vCPUs (AMD EPYC, AMD EPYC 9755, Intel Xeon).", "r²SCAN+rVV10 points of a first look at a cluster (first steps chosen on PET-OMat-S v1.0.0, corrected to them), in the DFT code, 8 runs (133 atoms): 328 to 1,075 s each on 8 vCPUs (AMD EPYC, AMD EPYC 9755, Intel Xeon).", "r²SCAN+rVV10 points of a first look at a cluster (first steps chosen on PET-MAD-S v1.6.0, corrected to them), in the DFT code, 10 runs (133 atoms): 404 to 1,261 s each on 8 vCPUs (AMD EPYC, AMD EPYC 9755, Intel Xeon).", "r²SCAN+rVV10 points that relax a cluster, in the DFT code, 5 runs (133 atoms): 395 to 2,291 s each on 8 vCPUs (AMD EPYC, AMD EPYC 9755, Intel Xeon).", "r²SCAN+rVV10 points that relax a cluster (first steps chosen on PET-OMat-S v1.0.0, corrected to them), in the DFT code, 2 runs (133 atoms): 2,251 to 6,193 s each on 8 vCPUs (AMD EPYC, Intel Xeon).", "r²SCAN+rVV10 points that relax a cluster (first steps chosen on PET-MAD-S v1.6.0, corrected to them), in the DFT code, 2 runs (133 atoms): 625 to 881 s each on 8 vCPUs (AMD EPYC, Intel Xeon).", "r²SCAN+rVV10 points that relax a cluster, with the search for lower states, in the DFT code, 2 runs (133 atoms): 2,066 to 5,928 s each on 16 vCPUs (AMD EPYC, Intel Xeon).", "r²SCAN+rVV10 points that relax a cluster, with the search for lower states (first steps chosen on PET-MAD-S v1.6.0, corrected to them), in the DFT code (133 atoms): 2,901 s on 16 vCPUs (Intel Xeon).", "search for a cluster's structures at the lone adatom's depth, on the learned potential PET-MAD-S v1.6.0 (133 atoms): 432 s on 16 vCPUs (AMD EPYC).", "search for a cluster's structures at the lone adatom's depth, on the learned potential PET-OMat-S v1.0.0 (133 atoms): 254 s on 16 vCPUs (AMD EPYC).", "PBEsol points that relax a cluster, with the search for lower states, in the DFT code, 2 runs (133 atoms): 759 to 1,226 s each on 16 vCPUs (AMD EPYC, Intel Xeon).", "rev-vdW-DF2 points that relax a cluster, with the search for lower states, in the DFT code, 2 runs (133 atoms): 939 to 1,289 s each on 16 vCPUs (AMD EPYC, Intel Xeon).", "r²SCAN+rVV10 single points of a cluster lifted off its slab, with the search for lower states, in the DFT code, 2 runs (5 atoms): 433 to 749 s each on 8 vCPUs (AMD EPYC, Intel Xeon)."]}